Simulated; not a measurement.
{"formula": "Fe2Pt", "space_group": "Immm", "property": "electric field gradients and quadrupole couplings", "method": {"name": "r²SCAN", "program": "dft", "known_error": "These runs use the DFT code's usual PAW data, as the ground state did."}, "notes": ["The gradients are for atoms at rest. Vzz is the tensor's principal value of largest size.", "Spin–orbit coupling is left out, which can move the gradients at and beside Pt. In our tests it moved some heavy elements' by next to nothing, and Bi's in Bi₂Se₃ by over half.", "We haven't compared a gradient at Pt with measurement, so the known error doesn't cover it.", "The gradients are those of the magnetic state, whose order, uneven filling of the orbitals or slight distortion can give a site a gradient or an asymmetry that the structure's symmetry forbids. Where it makes a site's atoms differ, the largest is given.", "The remaining notes are on the crystal's structure and ground state.", "r²SCAN puts the magnetic metals Cr, Fe and Co too low in energy beside many of their compounds, so one that has been made can seem unstable, most of all where that element is among its competing phases.", "r²SCAN can give a metal moments that are too large, or that the real one lacks, and can choose the wrong order."], "caution": "Some of these results are doubtful; see the notes after them.", "values": {"sites": {"Fe": {"Vzz_1e21_V_per_m2": -0.87, "asymmetry": 0.21}, "Pt": {"Vzz_1e21_V_per_m2": 5.64, "asymmetry": 0.21, "Vzz_axis": "along b"}}}, "structure": {"cell": {"a": 2.753, "b": 3.356, "c": 8.675}, "sites": [["Fe", "4i", 0, 0, 0.3275], ["Pt", "2a", 0, 0, 0]], "relaxed_in": "r²SCAN", "starting_structure": "a calculated one from the Alexandria database"}, "ground_state": {"method": "r²SCAN", "program": "dft", "energy_above_hull_meV_per_atom": 32, "magnetic_order": "ferromagnetic"}, "notes_on_the_results": {"notes": ["By Löwdin's projections in the DFT code, Pt's d orbitals hold 9.07 electrons, and dxy + dx²−y² − (dxz + dyz)/2 − dz² is −0.09, with z along the axis of Vzz. These counts move charge from anions to cations, so they compare only between sites with like neighbours, and to about 0.03 electron. A positive imbalance makes Vzz more positive, but uneven p orbitals, which aren't counted, often outweigh it.", "The gradient at Pt is what is left of large parts that cancel.", "At Fe, a coarser mesh of k-points may change the gradient by up to a quarter, or by 0.04 × 10²¹ V/m² where it is small."]}, "run_times": {"this_property": ["r²SCAN single point with electric field gradients (3 atoms, 25,600 k-points, spin-polarised): 2.0 min on 16 vCPUs (Intel Xeon).", "r²SCAN single point with electric field gradients on a coarser k-mesh as a check (3 atoms, 10,368 k-points, spin-polarised): 1.9 min on 4 vCPUs (Intel Xeon).", "r²SCAN single point (3 atoms, 5,400 k-points, spin-polarised): 39 s on 16 vCPUs (AMD EPYC).", "Together these used 51 vCPU-minutes."]}}